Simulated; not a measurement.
{"formula": "Fe2GaO2(BO3)", "space_group": "Pbam", "property": "Bader charges", "method": {"name": "r²SCAN+U (U = 2.5 eV on Fe), with Bader's analysis of the density", "program": "our DFT code", "known_error": "In our tests on over 100 crystals, our DFT code's and VASP's mean charges of an element differed by 0.01 e in the median, and by about 0.3 e at most, in perchlorates, where our DFT code's match a calculation with all the electrons."}, "notes": ["Sites are numbered by element in the order of the structure's list, and are given only where an element's atoms differ by 0.05 e or more.", "A Bader charge is not an oxidation state: in a salt it's usually smaller, and in an alloy it also counts how the atoms share the space.", "Our own script averages the atoms' charges, and gives any maximum of the density on a bond between two like atoms of a non-metal or metalloid to those atoms.", "The remaining notes are on the crystal's structure and ground state.", "In our tests on oxides, the gap in r²SCAN with a U missed measured ones by 0.5 eV on average, and was about as often too wide as too narrow.", "r²SCAN+U can choose the wrong magnetic order, or give one to a crystal that really has none."], "caution": "The crystal's structure or ground state is in some doubt; see the notes after the results.", "structure": {"cell": {"a": 9.603, "b": 12.275, "c": 3.01}, "sites": [["Fe", "2a", 0, 0, 0], ["Fe", "2d", 0, 0.5, 0.5], ["Fe", "4g", -0.0061, 0.2741, 0], ["Ga", "4h", 0.2409, 0.1165, 0.5], ["B", "4h", 0.2385, 0.8643, 0.5], ["O", "4g", 0.1105, 0.1416, 0], ["O", "4g", 0.1262, 0.5858, 0], ["O", "4h", 0.1188, 0.3633, 0.5], ["O", "4h", 0.1629, 0.9604, 0.5], ["O", "4h", 0.1681, 0.7662, 0.5]], "relaxed_in": "r²SCAN+U (U = 2.5 eV on Fe)", "starting_structure": "a calculated one from the Materials Project"}, "values": {"mean_charges_e": {"Fe": 1.47, "Ga": 2.0, "B": 2.41, "O": -1.47}, "charges_of_unlike_sites_e": {"O1": -1.35, "O2": -1.37, "O3": -1.55, "O4": -1.54, "O5": -1.53}, "mean_basin_volumes_Å3": {"Fe": 9.4, "Ga": 7.1, "B": 1.6, "O": 12.2}}, "ground_state": {"method": "r²SCAN+U", "program": "our DFT code", "energy_above_hull_meV_per_atom": 0, "magnetic_order": "ferrimagnetic", "kind_of_order_is_decided_in_this_method": false}, "notes_on_the_results": {"notes": ["The remaining notes are on the crystal's structure and ground state.", "The lowest calculated mixture of competing phases rests on the fitted energy of Fe, with which that metal's compounds are usually off by 0.1 eV for each of its atoms, and seldom by over 0.3. Alloys and other metal-rich compounds of Fe are left out in r²SCAN+U, and one of them might lower the mixture.", "The magnetic order is undecided, since the lowest states are too close to rank with confidence.", "The gap depends on the order: in r²SCAN+U and on the same k-points, another state, with opposed spins and no net moment, has a gap that is 0.06 eV wider."]}, "run_times": {"this_property": ["Our DFT code, r²SCAN+U single point with Bader charges (36 atoms, 108 k-points, spin-polarised): 83 s on 16 vCPUs (AMD EPYC)."]}}